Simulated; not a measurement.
{"property": "XPS core-level shifts at a defect", "host": "quartz-type GeO₂", "formula": "GeO2", "space_group": "P3_121", "defect": "Al on a site of Ge next to F on a site of O", "symbol": "Al_Ge–F_O(0)", "charge": 0, "series": ["Core-level shifts of Al in quartz-type GeO₂", "Core-level shifts of F in quartz-type GeO₂", "Core-level shifts of the host's atoms around a guest on a site of Ge next to F on a site of O in quartz-type GeO₂"], "method": "Every value is calculated by DFT, and not measured, in the plane-wave PAW program VASP 6.6.1. The cell has 126 sites, on a lattice from r²SCAN in our DFT code, with one mean-value k-point, a cutoff of 410 eV, a finer grid for the density than usual and the PAW files Al_GW, F, Ge_d_GW and O. The start is the lowest state of this charge in an earlier search of many sites, shapes and spins, in r²SCAN and HSE06. Its relaxation is in the meta-GGA r²SCAN, as a closed shell. That state's bonds, charges and core levels are used to choose at most three atoms, within 5.5 Å of the defect. On that structure, r²SCAN, the screened hybrid HSE06 and the GGA PBEsol give each one's binding energy as the difference of two total energies (ΔSCF), without and with a whole core hole. Its electron leaves the cell, the valence electrons relax, and the atoms and the other core electrons are held. The hole has no spin, and there is no spin–orbit coupling. Such an energy holds a constant of the PAW file, so only its shift is given, from a reference in the same supercell. Our own code aligns each cell with the perfect one by its far atoms' core levels, and takes out the potential of a charged defect's images, as Kumagai and Oba's point charges (Phys. Rev. B 89, 195205) in the crystal's calculated static permittivity. Bader charges are from critic2, with the smooth valence density summed in the whole density's basins, so they can differ from all-electron ones. The warm-ups start from neutral atoms' density, which in a charged cell draws a harmless warning from VASP's mixer (BRMIX).", "definitions": "A positive shift is to a higher binding energy. It's that between two peaks of one sample, with one Fermi level, in the limit of few defects. A defect that moves the Fermi level also moves all the peaks together, which isn't counted. A charged defect's own potential is counted, with no screening by free carriers or by a nearby defect of the other sign. The initial-state part is from the Kohn–Sham core level in the ground state, and the screening part is the rest, which is negative where the electrons screen the hole better than at the reference. The final state is the one that an SCF with a closed shell reached, and there are no satellites, widths or intensities. Few atoms lie beside a dilute defect, so a shift doesn't show that its peak could be seen. A small v is a vacancy.", "lab_check": "This method missed its lab check, whose mark was a mean miss of 25%. On 36 shifts of a host's atom with one or two known bonds changed, r²SCAN's mean miss was 0.63 eV, or 56% of the measured shifts' mean size (59% in HSE06 and 52% in PBEsol). Of the 34 that were measured at 0.3 eV or more, it gave 33 the right sign and 1 almost no shift, but it gave the smaller shift of Si–H in silicon the wrong sign. All are lines of O, C, Si, Ge or As, so no metal's line was checked, and none was measured at a lone defect in a bulk crystal. They are of the same bond at a surface, at an interface or in a film, where its strain, screening and charge differ. Our shift was too large in 13 of the 14 where our defect was charged (mostly O–H), and too small in 15 of the 22 where it was neutral. On 6 shifts between two forms of a guest, mostly in heavily doped or implanted samples, r²SCAN's mean miss was 2.55 eV (89%), with every sign right. Most of that miss is from two shifts in SiO₂ between forms of opposite charge, which it made about 2.5 times too large.", "known_error": "In our tests in r²SCAN, a cell about twice as large moved 35 shifts at 16 charged defects by a mean 0.02 eV (1.5% of their mean size) and at most 0.08, and 12 shifts at 6 neutral ones by a mean 0.04 eV (6%) and at most 0.15, at a deep defect in silicon. A cutoff of 600 eV with harder PAW files for the light elements moved 20 shifts by a mean 0.01 eV (0.7%). Like atoms' core levels in the perfect cells differ by up to 0.04 eV, and mostly by under 0.01, so a shift of under 0.1 eV means little. Searching 61 defects again, with three times the random moves, found a lower state at 7 of their 183 stable charges (4%).", "notes": ["In our tests on a few gas molecules, the frozen core of this PAW file for Al put two Al 2p shifts a mean 0.15 eV (12%) off all-electron ΔSCF's in PySCF."], "lines": [{"line": "Al 2p", "atom": "Al1", "which": "the defect's own Al", "neighbours_in_r²SCAN": "3 O at 1.70 to 1.72 Å and 1 F at 1.87 Å", "Bader_charge_in_r²SCAN_e": 2.5, "against": "the line of Al_Ge(-1) in the same crystal", "shift_eV": {"r²SCAN": 1.65, "HSE06": 1.7, "PBEsol": 1.6}, "agreement_between_methods": "The three methods agree on the sign. They span 0.10 eV, or 6% of their mean size.", "parts_in_r²SCAN_eV": {"initial_state": 1.55, "screening": 0.1}, "alignment_and_images_included_in_r²SCAN_eV": 0.56, "reference_sites_in_r²SCAN": [{"neighbours": "4 O at 1.75 Å", "Bader_charge_e": 2.5}]}, {"line": "F 1s", "atom": "F2", "which": "the defect's own F", "neighbours_in_r²SCAN": "1 Ge at 1.82 Å and 1 Al at 1.87 Å", "Bader_charge_in_r²SCAN_e": -0.8, "against": "the line of F_O(+1) in the same crystal", "shift_eV": {"r²SCAN": -0.62, "HSE06": -0.67, "PBEsol": -0.58}, "agreement_between_methods": "The three methods agree on the sign. They span 0.09 eV, or 14% of their mean size.", "parts_in_r²SCAN_eV": {"initial_state": -1.01, "screening": 0.39}, "alignment_and_images_included_in_r²SCAN_eV": -0.55, "reference_sites_in_r²SCAN": [{"neighbours": "2 Ge at 1.88 to 1.92 Å", "Bader_charge_e": -0.74}]}, {"line": "O 1s", "atom": "O3", "which": "the O whose bonds the defect changes most, or one of several such, which is on or near a site of its own, 1.7 Å from the nearest part of the defect", "neighbours_in_r²SCAN": "1 Al at 1.70 Å and 1 Ge at 1.72 Å", "Bader_charge_in_r²SCAN_e": -1.42, "against": "the line of O in the perfect crystal", "shift_eV": {"r²SCAN": -0.76, "HSE06": -0.8, "PBEsol": -0.75}, "agreement_between_methods": "The three methods agree on the sign. They span 0.05 eV, or 6% of their mean size.", "parts_in_r²SCAN_eV": {"initial_state": -1.05, "screening": 0.29}, "alignment_and_images_included_in_r²SCAN_eV": 0.0, "reference_sites_in_r²SCAN": [{"neighbours": "2 Ge at 1.75 to 1.76 Å", "Bader_charge_e": -1.26}]}], "structure_in_r²SCAN": {"shape": "One Al lies on a 4-fold site of Ge, with 3 O at 1.70 to 1.72 Å and 1 F at 1.87 Å. One F lies on a 2-fold site of O, with 1 Ge at 1.82 Å and 1 Al at 1.87 Å. Those two atoms are 1.87 Å apart.", "largest_force_eV_per_Å": 0.03, "triplet_above_the_closed_shell_at_this_structure_and_k_point_eV": 4.45, "nearest_and_most_shifted_atoms": {"columns": "atom, x, y and z (Å from the defect's middle), Bader charge (e), and initial-state shift (eV; Al 2p, F 1s, Ge 2p and O 1s) from its own site in the perfect crystal, or for one of the defect's own atoms from its reference", "rows": ["Al1 0.513 0.325 0.711 +2.50 +1.55", "F2 -0.512 -0.325 -0.711 -0.80 -1.01", "O3 2.049 0.483 -0.008 -1.42 -1.05", "O4 -0.247 1.807 1.107 -1.41 -1.02", "O5 0.259 -0.868 1.921 -1.41 -1.03", "Ge6 -2.216 -0.154 -1.327 +2.54 +0.91", "O7 -2.927 0.474 0.116 -1.24 +0.51", "O8 -2.635 -1.760 -1.814 -1.24 +0.50", "O9 -2.199 0.880 -2.708 -1.26 +0.46", "O10 0.296 -0.829 -3.648 -1.26 +0.06", "O11 -0.191 2.553 -1.791 -1.25 +0.10", "Ge12 -1.216 2.194 2.477 +2.51 -0.35", "Ge13 1.272 -2.141 2.471 +2.52 -0.36", "Ge14 2.938 -0.211 -1.303 +2.52 -0.34", "O15 2.763 0.835 2.972 -1.26 -0.01", "O16 2.322 -1.783 -1.801 -1.27 -0.13"]}, "references": {"Al_Ge(-1)": "One Al lies on a 4-fold site of Ge, with 4 O at 1.75 Å.", "F_O(+1)": "One F lies on a 2-fold site of O, with 2 Ge at 1.88 to 1.92 Å."}, "primitive_cell_Å": ["4.9873 0.0000 0.0000", "-2.4936 4.3191 0.0000", "0.0000 0.0000 5.6746"], "supercell_matrix": [[0, 1, -2], [2, -1, 0], [-3, -2, 0]], "nearest_image_Å": 12.4}, "run_times": ["r²SCAN relaxation in VASP, with core levels and a triplet's single point, 3 runs (126 atoms): 982 to 1,452 s each on 16 vCPUs (AMD EPYC).", "r²SCAN relaxation of the perfect cell in VASP, with core levels (126 atoms): 855 s on 16 vCPUs (AMD EPYC).", "r²SCAN single point in VASP, and its Bader charges in critic2, 4 runs (126 atoms): 311 to 512 s each on 16 vCPUs (AMD EPYC).", "r²SCAN single points without a core hole and with each, in VASP, from a semilocal warm-up, 4 runs (126 atoms): 389 to 1,010 s each on 16 vCPUs (AMD EPYC, Intel Xeon).", "HSE06 single point without a core hole, in VASP, from a semilocal warm-up, 4 runs (126 atoms): 1,327 to 1,550 s each on 16 vCPUs (AMD EPYC).", "HSE06 single point with a core hole, in VASP, from a semilocal warm-up, 6 runs (126 atoms): 1,053 to 1,854 s each on 16 vCPUs (AMD EPYC, Intel Xeon).", "PBEsol single points without a core hole and with each, in VASP, from a semilocal warm-up, 4 runs (126 atoms): 196 to 636 s each on 16 vCPUs (AMD EPYC, Intel Xeon).", "PBEsol single point without a core hole, in VASP, from a semilocal warm-up (126 atoms): 123 s on 16 vCPUs (AMD EPYC)."]}